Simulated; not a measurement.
{"series": "A molecule breaks one of a surface atom's bonds (the proton's relay: none; the surface: Si₀.₅Ge₀.₅(100)-(2×1), with one F on each dimer atom; the site: 2; the bond: to *GeF (a dimer bond); the atom's end groups: F; the atom's bonds to the solid: 3)", "what_changes": "the etchant", "about": "These values are gathered from the members' own records, and the series may have further members that aren't given here. A pair of members is compared in the methods that have both. The methods disagree on it if two put it in opposite orders, each by more than any stated margin, and it's otherwise too close to tell if one is within that margin. Signs are counted likewise. A percentage is null where the mean size is within the margin. Agreement between methods doesn't show that they're right.", "quantities": [{"quantity": "the adsorption energy, in eV", "methods_and_checks": ["Plane-wave PAW DFT on slabs in the DFT code, with no zero-point terms. A learned potential proposed the structures, r²SCAN+rVV10 converged them, and any other method is a single point on those. Where 17 saddles from the same search were set against experiments, mostly for small molecules on silicon and metals, r²SCAN+rVV10's energy from the gas was off by 0.38 eV on average (70% of their mean size), and too low in 16. Against seven measured activation energies of eliminations from silanes, halodisilanes and germanes in the gas, r²SCAN+rVV10 with zero-point terms was off by 0.18 eV on average (8%), and missed our mark on the changes between like reactions (0.28 eV off, or about 100% of their mean size). On those molecules ωB97M-V (7%) and CCSD(T) (5%) met our marks. The highest step of one atom's removal didn't predict the measured activation energies of eight whole etches of Si and SiO₂, and missed our mark. Three of those, all by halogens or their atoms, had a stage for which no path to a stable product was found, and the other five were off by 0.8 eV on average (about 80%). RPBE has no dispersion term, so can put a state that dispersion binds, as it does a large adsorbed molecule, far too high. The methods' agreement is therefore also counted without it."], "members": [{"member": "F₂", "note": "Its own record lists a doubt. A search for the etchant's first reaction there has a record of its own.", "r²SCAN+rVV10": -0.29, "HSE06-D3(BJ)": -0.06, "rev-vdW-DF2": -0.2, "RPBE": 0.15}, {"member": "HF", "note": "Its own record lists a doubt.", "r²SCAN+rVV10": -0.58, "HSE06-D3(BJ)": -0.47, "rev-vdW-DF2": -0.49, "RPBE": -0.12, "ωB97M-V": -0.57}], "agreement": {"margin": 0.03, "all methods but RPBE": {"on_each_member's_sign": {"agree": 2, "disagree": 0}, "on_each_pair's_order": {"agree": 1, "disagree": 0}}, "all methods": {"on_each_member's_sign": {"agree": 1, "disagree": 1}, "on_each_pair's_order": {"agree": 1, "disagree": 0}}, "HSE06-D3(BJ) against r²SCAN+rVV10": {"on_each_member's_sign": {"agree": 2, "disagree": 0}, "on_each_pair's_order": {"agree": 1, "disagree": 0}, "mean_difference": 0.17, "mean_absolute_difference_as_percent_of_the_mean_size": 39.1, "mean_absolute_difference_in_changes_between_members_as_percent_of_their_mean_size": 41.4}, "rev-vdW-DF2 against r²SCAN+rVV10": {"on_each_member's_sign": {"agree": 2, "disagree": 0}, "on_each_pair's_order": {"agree": 1, "disagree": 0}, "mean_difference": 0.09, "mean_absolute_difference_as_percent_of_the_mean_size": 20.7, "mean_absolute_difference_in_changes_between_members_as_percent_of_their_mean_size": 0.0}, "RPBE against r²SCAN+rVV10": {"on_each_member's_sign": {"agree": 1, "disagree": 1}, "on_each_pair's_order": {"agree": 1, "disagree": 0}, "mean_difference": 0.45, "mean_absolute_difference_as_percent_of_the_mean_size": 103.4, "mean_absolute_difference_in_changes_between_members_as_percent_of_their_mean_size": 6.9}}}, {"quantity": "the reaction energy, in eV", "methods_and_checks": ["Plane-wave PAW DFT on slabs in the DFT code, with no zero-point terms. A learned potential proposed the structures, r²SCAN+rVV10 converged them, and any other method is a single point on those. Where 17 saddles from the same search were set against experiments, mostly for small molecules on silicon and metals, r²SCAN+rVV10's energy from the gas was off by 0.38 eV on average (70% of their mean size), and too low in 16. Against seven measured activation energies of eliminations from silanes, halodisilanes and germanes in the gas, r²SCAN+rVV10 with zero-point terms was off by 0.18 eV on average (8%), and missed our mark on the changes between like reactions (0.28 eV off, or about 100% of their mean size). On those molecules ωB97M-V (7%) and CCSD(T) (5%) met our marks. The highest step of one atom's removal didn't predict the measured activation energies of eight whole etches of Si and SiO₂, and missed our mark. Three of those, all by halogens or their atoms, had a stage for which no path to a stable product was found, and the other five were off by 0.8 eV on average (about 80%). RPBE has no dispersion term, so can put a state that dispersion binds, as it does a large adsorbed molecule, far too high. The methods' agreement is therefore also counted without it."], "members": [{"member": "F₂", "note": "Its own record lists a doubt. A search for the etchant's first reaction there has a record of its own.", "r²SCAN+rVV10": -7.78, "HSE06-D3(BJ)": -7.49, "rev-vdW-DF2": -7.29, "RPBE": -6.59, "ωB97M-V": -7.87}, {"member": "HF", "note": "Its own record lists a doubt.", "r²SCAN+rVV10": -1.78, "HSE06-D3(BJ)": -1.51, "rev-vdW-DF2": -1.53, "RPBE": -0.96, "ωB97M-V": -1.86}], "agreement": {"margin": 0.03, "all methods but RPBE": {"on_each_member's_sign": {"agree": 2, "disagree": 0}, "on_each_pair's_order": {"agree": 1, "disagree": 0}}, "all methods": {"on_each_member's_sign": {"agree": 2, "disagree": 0}, "on_each_pair's_order": {"agree": 1, "disagree": 0}}, "HSE06-D3(BJ) against r²SCAN+rVV10": {"on_each_member's_sign": {"agree": 2, "disagree": 0}, "on_each_pair's_order": {"agree": 1, "disagree": 0}, "mean_difference": 0.28, "mean_absolute_difference_as_percent_of_the_mean_size": 5.9, "mean_absolute_difference_in_changes_between_members_as_percent_of_their_mean_size": 0.3}, "rev-vdW-DF2 against r²SCAN+rVV10": {"on_each_member's_sign": {"agree": 2, "disagree": 0}, "on_each_pair's_order": {"agree": 1, "disagree": 0}, "mean_difference": 0.37, "mean_absolute_difference_as_percent_of_the_mean_size": 7.7, "mean_absolute_difference_in_changes_between_members_as_percent_of_their_mean_size": 4.0}, "ωB97M-V against r²SCAN+rVV10": {"on_each_member's_sign": {"agree": 2, "disagree": 0}, "on_each_pair's_order": {"agree": 1, "disagree": 0}, "mean_difference": -0.085, "mean_absolute_difference_as_percent_of_the_mean_size": 1.8, "mean_absolute_difference_in_changes_between_members_as_percent_of_their_mean_size": 0.2}, "RPBE against r²SCAN+rVV10": {"on_each_member's_sign": {"agree": 2, "disagree": 0}, "on_each_pair's_order": {"agree": 1, "disagree": 0}, "mean_difference": 1.01, "mean_absolute_difference_as_percent_of_the_mean_size": 21.0, "mean_absolute_difference_in_changes_between_members_as_percent_of_their_mean_size": 6.2}}}]}